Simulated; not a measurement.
{"formula": "CsLi2Cu2Br6", "space_group": "P-1", "property": "magnetic ground state among collinear orders", "method": {"name": "r²SCAN+rVV10", "program": "dft", "known_error": "On oxides and halides that come out as metals without a U in our tests, it told rightly whether a magnet has a net moment or is an antiferromagnet in 25 of 44, and gave moments to 32 of 38 that have no magnetic order. Its competing phases and elements may have used any of our builds. Put on one zero, their energies agreed within 0.13 meV per atom in nine of ten, but about one magnetic run in fifty ended in another state."}, "notes": ["The moments are spins alone, and a site's is that within a sphere whose radius is about 0.4 of its atom's shortest bond.", "A label such as Br2 counts that element's sites, in the structure's order.", "r²SCAN binds monovalent Cu in halides too weakly against divalent Cu and the metal, by 0.3 to 0.5 eV for each Cu atom in our tests against measurement. So it makes the real CuCl, CuBr and CuI unstable, and halides with less Cu too stable.", "Without a U, r²SCAN+rVV10 can turn an insulating oxide or halide with moments into a metal.", "r²SCAN+rVV10 can give a metal moments that are too large, or that the real one lacks, and can choose the wrong order."], "caution": "Some of these results are doubtful; see the notes after them.", "values": {"magnetic_order": "ferromagnetic", "kind_of_order_is_decided_in_this_method": false, "net_moment_μB_per_formula_unit": 1.0, "magnetisation_T": 0.04, "site_moments_μB": {"Cu": 0.31, "Br2": 0.03, "Br3": 0.08}, "spin_polarisation_at_fermi_level_percent": -100, "whole_band_gap_of_the_insulating_spin_eV": 3.99, "list_of_orders": [{"order": "parallel spins", "energy_meV_per_magnetic_atom": 0}, {"order": "spins opposed in none of the Cu–Cu pairs at 3.36 Å, none at 4.94 Å, none at 5.42 Å and all at 6.57 Å", "energy_meV_per_magnetic_atom": 0.4}, {"order": "spins opposed in none of the Cu–Cu pairs at 3.36 Å, none at 4.94 Å, all at 5.42 Å and all at 6.57 Å", "energy_meV_per_magnetic_atom": 0.4}, {"order": "spins opposed in none of the Cu–Cu pairs at 3.36 Å, none at 4.94 Å, all at 5.42 Å and none at 6.57 Å", "energy_meV_per_magnetic_atom": 0.5}, {"order": "spins opposed in all of the Cu–Cu pairs at 3.36 Å, none at 4.94 Å, all at 5.42 Å and none at 6.57 Å", "energy_meV_per_magnetic_atom": 36}]}, "structure": {"cell": {"a": 7.091, "b": 5.779, "c": 7.828, "alpha": 90.46, "beta": 88.28, "gamma": 114.48}, "sites": [["Cs", "1a", 0, 0, 0], ["Li", "2i", 0.2833, 0.6858, 0.56], ["Cu", "2i", 0.4455, 0.626, 0.1784], ["Br", "2i", 0.1001, 0.5629, 0.2739], ["Br", "2i", 0.3296, 0.1673, 0.5913], ["Br", "2i", 0.4591, 0.727, 0.8757]], "relaxed_in": "r²SCAN+rVV10", "starting_structure": "a calculated one from the Alexandria database"}, "ground_state": {"method": "r²SCAN+rVV10", "program": "dft", "energy_above_hull_meV_per_atom": 35}, "notes_on_the_results": {"notes": ["By their coarse meshes of k-points, the list's energies can be several meV off.", "The polarisation is averaged over about 0.1 eV, and is negative since it favours the minority spin.", "The crystal's relaxation moved far from the starting structure.", "The magnetic order is undecided, since the lowest states are too close to rank with confidence. One of them has opposed spins and no net moment, and the values are for another.", "This is the lowest state found from 23 collinear starts. The list's distances and energies, per Cu, are from rougher runs with fewer k-points, on the structure relaxed from parallel spins. With the full k-points, and relaxed only where that promised a gain, the best other state lies 0.2 meV per Cu higher. The list leaves out further states, from +5.1 up.", "The ground state's Fermi level lies about 0.3 eV below a gap of about 3.3 eV, with 1 hole between them for every 11 atoms. It is a half-metal, with its gap in the majority spin."]}}